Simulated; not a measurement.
{"material": "amorphous In₅₅Zn₃₁Al₁₄ oxide", "family": "amorphous oxide semiconductors", "design": {"base": "In", "second": "Al", "second_percent": 14, "third": "Zn", "third_percent": 31, "fourth": null, "fourth_percent": 0}, "nominal_atomic_percent": {"Al": 5.97, "In": 23.45, "O": 57.36, "Zn": 13.22}, "method": "One cell of this glass, which learned potentials quenched from the melt and DFT then relaxed. One cell's values scatter about the glass's. Springs kept the hot anions from pairing. So fast a quench leaves more disorder than a real glass has, and the composition may really crystallise or unmix. VASP then calculated the cells in r²SCAN+rVV10 at one k-point, without spin. A cell counts as relaxed if no force is over 0.15 eV/Å. A learned potential proposes how the ions follow a strain or a field, and directions in which it slides are pinned. That can leave one cell's modulus a fifth too high. The moduli are Voigt's averages, an upper bound. Neighbours are counted within 1.32 times the cation's usual distance to its three nearest anions, and their means are over the cations. The mean bond length averages each kind of bond's median. The formation energy is from the elements' crystals and molecules, whose runs had their own cutoff and k-meshes, with no correction. The electrons' responses are plain r²SCAN's. ε∞ is from our DFT code, by perturbation theory on a 3×3×3 mesh, with the cells as VASP had relaxed them. The ions' part of κ is VASP's, with Born charges from a finite field at one k-point. The spectrum is VASP's, of independent electrons on a 3×3×3 mesh, with the empty bands raised by HSE06's shift. Tauc's line is fitted where α is 30,000 to 200,000 per cm, and no gap is given where it ends well below the cells' lowest transitions. The index is at 633 nm, from our DFT code's ε∞, with that spectrum's dispersion.", "check_against_measurements": {"summary": "Against measurements on dense films and bulk glasses of oxides and oxynitrides, this method's mean error, and its root-mean-square error in a change, were: density 1% low and 5% (45 cases); Young's modulus 18% low and 21% (29 cases); index 1% high and 3% (34 cases); dielectric constant κ 3% low and 37% (76 cases); Tauc gap 13% low and 23% (31 cases, and 1 with no value). Over amorphous materials of all sorts, they were 1% high and 2% for 50 bond lengths, and 1% high and 13% for 53 coordination numbers. No formation energy or thermal conductivity was compared. Those cases had ε∞ from VASP's finite field at one k-point, so the index and κ with our DFT code's ε∞ haven't been compared with measurements.", "properties": {"density": {"bar": "met", "least_change_taken_as_resolved": "12%"}, "Young's modulus": {"bar": "missed, with an error in a change of 21% (23% among films), against a bar of 11% and 64% for predicting no change", "least_change_taken_as_resolved": "26%"}, "refractive index": {"bar": "missed, with an error in a change of 4.1% among films, against a bar of 3.5% and 19% for predicting no change", "least_change_taken_as_resolved": "7%"}, "dielectric constant κ": {"bar": "missed, with an error in a change of 37% (45% among films), against a bar of 15% and 90% for predicting no change", "least_change_taken_as_resolved": "57%"}, "mean bond length": {"bar": "missed, with an error in a change of 2.7% among films, against a bar of 2% and 22% for predicting no change", "least_change_taken_as_resolved": "4%"}, "mean coordination number": {"bar": "missed, with an error in a change of 13% (15% among films), against a bar of 10% and 69% for predicting no change", "least_change_taken_as_resolved": "17%"}}}, "atoms_in_the_cell": {"Al": 6, "In": 24, "O": 58, "Zn": 13}, "density_g_per_cm3": 6.054, "youngs_modulus_gpa": 112.005, "mean_coordination": 4.93, "mean_bond_length_angstrom": 2.05, "formation_energy_ev_per_atom": -1.921, "static_dielectric_constant": 14.469, "refractive_index": 2.119, "bulk_modulus_gpa": 102.259, "shear_modulus_gpa": 42.508, "electronic_dielectric_constant": 4.215, "hse06_gap_between_levels_at_gamma_ev": 2.196, "failures": [], "structure_from_the_learned_potential": {"cubic_cell_side_angstrom": 10.929, "positions_angstrom": {"Al": [[1.353, 3.914, 8.882], [7.323, 9.724, 8.281], [10.23, 5.227, 10.1], [10.659, 7.068, 1.278], [1.52, 1.774, 2.998], [7.653, 6.148, 1.186]], "In": [[3.275, 6.978, 8.13], [10.698, 4.68, 4.072], [5.122, 4.791, 2.737], [3.56, 2.302, 7.716], [4.467, 1.514, 4.297], [4.559, 9.567, 6.358], [4.494, 10.288, 9.534], [3.672, 9.624, 2.882], [8.277, 2.541, 4.198], [8.78, 3.879, 7.098], [2.731, 4.606, 5.406], [9.886, 8.57, 9.179], [10.013, 1.096, 9.415], [9.807, 10.289, 5.728], [5.342, 1.449, 1.275], [9.152, 0.458, 2.104], [4.861, 7.287, 0.557], [6.8, 10.059, 3.958], [6.682, 6.867, 8.777], [5.697, 4.422, 6.361], [1.584, 9.987, 7.844], [8.203, 3.236, 1.013], [0.106, 6.179, 7.085], [4.791, 4.208, 10.16]], "O": [[2.796, 8.815, 9.402], [5.668, 0.262, 5.526], [1.875, 2.602, 1.52], [0.082, 8.307, 7.295], [9.083, 6.838, 2.022], [3.408, 5.518, 3.651], [5.449, 9.289, 0.124], [6.216, 2.708, 10.805], [0.228, 10.218, 9.447], [3.908, 5.196, 0.889], [3.462, 0.179, 7.713], [8.092, 9.588, 2.191], [4.8, 6.309, 9.509], [5.71, 8.759, 7.969], [10.43, 8.794, 4.441], [5.298, 10.897, 2.729], [0.874, 2.091, 9.213], [6.167, 7.045, 2.185], [8.546, 2.201, 8.387], [9.38, 3.666, 2.859], [9.912, 2.997, 5.561], [2.078, 8.611, 3.752], [10.491, 6.972, 10.407], [0.769, 5.905, 2.165], [1.365, 3.074, 4.252], [9.462, 5.654, 5.747], [7.574, 8.191, 4.792], [0.165, 0.597, 2.848], [7.269, 5.457, 7.381], [8.548, 0.371, 4.341], [1.67, 5.746, 8.382], [1.774, 3.395, 7.086], [6.792, 4.668, 1.554], [6.214, 5.275, 4.533], [0.556, 0.3, 6.451], [4.131, 2.949, 5.748], [3.022, 3.355, 9.495], [8.225, 8.011, 7.922], [7.158, 2.836, 5.927], [3.161, 8.154, 1.424], [3.772, 0.777, 10.906], [0.343, 8.723, 1.316], [5.421, 3.286, 8.244], [6.227, 0.273, 8.555], [10.225, 4.71, 8.401], [9.284, 1.545, 0.353], [8.759, 4.98, 0.028], [0.773, 4.447, 10.536], [8.309, 9.84, 9.808], [7.411, 1.744, 2.365], [4.694, 2.767, 2.728], [2.743, 0.577, 3.586], [7.199, 7.196, 10.743], [1.116, 6.001, 5.218], [4.072, 5.729, 6.659], [2.754, 8.533, 6.673], [8.262, 10.526, 7.023], [4.96, 8.794, 4.423]], "Zn": [[6.769, 2.054, 9.111], [0.617, 9.668, 3.016], [0.682, 2.173, 5.995], [7.339, 9.136, 0.442], [5.931, 7.118, 4.154], [2.359, 6.87, 2.85], [2.149, 1.877, 10.704], [1.254, 8.052, 5.372], [8.128, 6.965, 6.172], [1.792, 8.812, 0.087], [8.915, 8.108, 3.399], [7.064, 1.078, 6.728], [1.945, 4.511, 1.159]]}}, "structure_relaxed_by_dft": {"cubic_cell_side_angstrom": 10.88, "positions_angstrom": {"Al": [[1.383, 3.864, 8.863], [7.321, 9.682, 8.237], [10.175, 5.158, 10.056], [10.592, 7.027, 1.278], [1.508, 1.771, 3.028], [7.584, 6.135, 1.099]], "In": [[3.29, 6.942, 8.128], [10.626, 4.702, 4.021], [5.057, 4.77, 2.648], [3.602, 2.308, 7.709], [4.473, 1.534, 4.274], [4.547, 9.509, 6.326], [4.484, 10.22, 9.474], [3.632, 9.587, 2.908], [8.192, 2.596, 4.166], [8.764, 3.845, 7.059], [2.729, 4.605, 5.385], [9.871, 8.507, 9.179], [9.96, 1.012, 9.42], [9.774, 10.281, 5.663], [5.221, 1.319, 1.233], [9.096, 0.492, 2.135], [4.804, 7.323, 0.555], [6.774, 9.987, 3.958], [6.676, 6.819, 8.739], [5.7, 4.424, 6.313], [1.601, 9.939, 7.827], [8.051, 3.207, 0.963], [0.139, 6.144, 7.073], [4.832, 4.196, 10.227]], "O": [[2.844, 8.74, 9.366], [5.637, 0.251, 5.498], [1.839, 2.564, 1.53], [0.105, 8.268, 7.306], [9.01, 6.764, 2.001], [3.457, 5.583, 3.682], [5.488, 9.307, 0.141], [6.145, 2.505, 10.737], [0.345, 10.104, 9.531], [3.762, 5.225, 0.896], [3.46, 0.188, 7.676], [8.075, 9.552, 2.199], [4.819, 6.285, 9.519], [5.705, 8.7, 7.936], [10.36, 8.731, 4.441], [5.273, 10.826, 2.748], [0.865, 2.03, 9.144], [6.147, 6.979, 2.139], [8.554, 2.171, 8.354], [9.196, 3.795, 2.819], [9.867, 2.975, 5.496], [2.041, 8.583, 3.735], [10.469, 6.894, 10.366], [0.737, 5.873, 2.189], [1.365, 3.113, 4.234], [9.445, 5.635, 5.715], [7.52, 8.125, 4.77], [0.143, 0.607, 2.921], [7.272, 5.447, 7.325], [8.477, 0.41, 4.33], [1.697, 5.693, 8.373], [1.797, 3.386, 7.068], [6.493, 4.7, 1.111], [6.242, 5.149, 4.408], [0.557, 0.298, 6.456], [4.14, 2.96, 5.727], [3.049, 3.304, 9.512], [8.223, 7.993, 7.92], [7.121, 2.827, 5.923], [3.106, 8.19, 1.395], [3.608, 0.607, 0.032], [0.269, 8.699, 1.306], [5.436, 3.337, 8.239], [6.201, 0.258, 8.493], [10.187, 4.677, 8.357], [9.271, 1.57, 0.39], [8.694, 4.938, 0.017], [0.746, 4.359, 10.499], [8.37, 9.913, 9.731], [7.333, 1.771, 2.366], [4.65, 2.741, 2.648], [2.728, 0.588, 3.632], [7.304, 7.264, 10.642], [1.126, 5.987, 5.201], [4.096, 5.739, 6.624], [2.752, 8.493, 6.652], [8.231, 10.46, 6.956], [4.932, 8.707, 4.405]], "Zn": [[6.765, 2.048, 9.016], [0.577, 9.615, 3.003], [0.689, 2.173, 5.989], [7.384, 9.153, 0.426], [5.89, 7.023, 4.131], [2.352, 6.852, 2.817], [2.089, 1.829, 10.67], [1.26, 8.02, 5.367], [8.148, 6.974, 6.167], [1.726, 8.92, 0.054], [8.868, 8.026, 3.382], [7.045, 1.057, 6.665], [1.914, 4.474, 1.155]]}}, "run_times": ["r²SCAN response to a field in our DFT code, 4 runs (101 to 103 atoms): 27 to 34 s each on one H100."]}